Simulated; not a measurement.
{"material": "amorphous Si₅₇Sr₃₅Al₈ oxynitride with 36% N", "nominal_atomic_percent": {"Al": 3.38, "N": 20.77, "O": 36.93, "Si": 24.11, "Sr": 14.8}, "how_its_cells_were_made": "The learned potential PET-MAD-S 1.6 cooled 6 melts of about 101 atoms (starting temperature 3800 to 4300 K) at 83 to 94 K/ps, with its pressure corrected to DFT's, to 45% of their starting temperature, and then to 300 K in a few ps. VASP, in r²SCAN+rVV10 without spin, then relaxed each glass's atoms and volume at 0 K. Springs kept the hot anions from pairing. So fast a quench leaves more disorder than a real glass has, and the composition may really crystallise or unmix.", "cell": "Number 3 of 6. One cell's values scatter about the glass's.", "atoms_in_the_cell": {"Al": 3, "N": 21, "O": 37, "Si": 24, "Sr": 16}, "structure": {"method": "A learned potential's quench, last relaxed in r²SCAN+rVV10 by our DFT code.", "cubic_cell_side_angstrom": 11.227, "positions_angstrom": {"Al": [[9.79, 6.5, 11.14], [7.12, 7.62, 9.76], [6.41, 4.56, 7.18]], "N": [[2.61, 10.28, 6.25], [5.9, 0.44, 9.9], [11.07, 4.91, 2.77], [1.95, 3.75, 7.02], [3.28, 8.52, 2.41], [3.39, 6.95, 8.93], [6.09, 2.79, 6.99], [4.15, 4.63, 10.59], [3.5, 1.66, 5.92], [6.93, 1.23, 1.28], [9.8, 1.25, 1.32], [7.39, 7.43, 7.92], [5.81, 9.76, 7.91], [8.41, 6.31, 9.98], [0.75, 1.43, 6.04], [1.63, 3.21, 4.19], [4.87, 7.78, 6.38], [1.92, 1.12, 8.15], [4.12, 1.55, 0.48], [1.99, 6.08, 3.42], [0.11, 10.16, 1.59]], "O": [[5.84, 9.45, 3.26], [0.13, 5.83, 10.72], [3.68, 10.93, 3.28], [10.02, 6.57, 7.7], [10.99, 0.53, 9.73], [5.02, 10.33, 0.95], [6.2, 5.49, 5.65], [2.03, 2.5, 10.33], [0.29, 0.83, 3.49], [4.26, 3.69, 4.98], [5.87, 1.53, 4.54], [8.46, 2.76, 10.7], [8.97, 5.88, 1.36], [0.12, 9.44, 6.0], [10.86, 3.1, 8.22], [7.27, 8.94, 5.69], [0.12, 7.75, 2.49], [8.94, 9.12, 2.6], [5.13, 4.13, 1.88], [2.28, 11.04, 10.48], [7.23, 9.31, 10.17], [3.62, 6.24, 1.36], [8.29, 10.97, 8.47], [10.02, 2.74, 4.66], [8.13, 4.74, 7.63], [4.7, 6.53, 3.83], [5.61, 7.0, 10.42], [5.49, 5.17, 8.51], [10.1, 8.22, 0.31], [3.48, 5.84, 6.25], [2.46, 3.98, 1.7], [1.12, 9.71, 8.54], [1.4, 1.32, 1.29], [8.51, 5.27, 3.84], [8.47, 3.47, 2.0], [10.82, 6.79, 4.87], [1.96, 7.77, 6.94]], "Si": [[2.53, 1.32, 0.06], [8.38, 2.08, 0.98], [4.58, 5.94, 9.63], [10.32, 8.88, 1.82], [0.93, 2.46, 7.49], [9.34, 4.81, 2.53], [1.52, 4.44, 2.98], [6.38, 8.44, 7.0], [0.01, 0.58, 1.85], [6.81, 10.53, 9.03], [4.46, 9.77, 2.44], [2.25, 0.64, 6.53], [3.41, 6.92, 2.83], [4.82, 6.31, 5.45], [5.57, 0.66, 0.33], [8.56, 6.22, 8.29], [1.41, 9.32, 6.92], [5.1, 2.32, 5.75], [1.18, 0.02, 9.23], [0.24, 2.08, 4.56], [2.72, 3.27, 5.61], [0.31, 6.49, 3.52], [3.86, 4.64, 1.0], [3.46, 7.19, 7.27]], "Sr": [[1.48, 9.81, 3.84], [1.01, 5.68, 8.42], [9.97, 4.82, 5.82], [7.41, 7.58, 3.66], [4.15, 2.57, 9.04], [4.93, 10.42, 5.44], [7.67, 11.15, 3.27], [1.56, 7.71, 0.35], [6.89, 4.64, 11.22], [6.6, 3.8, 3.7], [9.37, 9.04, 7.05], [4.28, 9.43, 9.95], [3.74, 1.99, 2.88], [11.08, 3.08, 10.82], [9.3, 10.57, 10.82], [8.46, 2.15, 8.3]]}}, "density": {"method": "The volume that VASP's r²SCAN+rVV10 gave after the learned potential's quench.", "known_error": "It was 4% from the measured density (root mean square) in 45 oxide glasses and dense films.", "g_per_cm3": 3.57}, "thermal_conductivity": {"method": "Calculated by the harmonic theory of Allen and Feldman, in r²SCAN+rVV10 without spin, by our plane-wave PAW DFT code. That relaxed the cell's atoms again at its volume, to 0.003 eV/Å, and found its force constants by perturbation theory, at 500 eV and Γ. They were interpolated to 4×4×4 wavevectors, with the long-ranged forces of the Born charges. A mode's diffusivity sums its couplings to the others by the heat flux, and we gave that sum's delta function a Gaussian's standard deviation of 1.3 meV, which is four spacings of the lower half of the modes. The modes have Bose–Einstein statistics, and the structure is frozen at every temperature. Anharmonicity, the long free paths of sound waves, any electrons' heat and a film's interfaces are left out.", "known_error": "It usually reads low, and it failed its check on films. For about 55 bulk oxide glasses at room temperature, it gave a median 0.8 of the measured value, and 0.65 to 1.1 for eight in ten. About a quarter of those were measured as diffusivities, which we multiplied by our own heat capacities. For 19 oxide and nitride films the median was 0.8 too, but that range was 0.5 to 1.6, and it predicted the changes between one laboratory's films no better than assuming none. In–Zn and In–Ga–Zn oxides read 0.45 to 0.75, and no oxide of Hf or Zr could be checked. Other temperatures are nearly unchecked, and the cold values can be much lower still, as Si₃N₄'s was at 100 K.", "at_300_k_w_per_m_k": 0.687, "along_x_y_and_z_at_300_k_w_per_m_k": [0.676, 0.67, 0.716], "by_temperature_w_per_m_k": {"100 K": 0.36, "150 K": 0.487, "200 K": 0.575, "250 K": 0.639, "300 K": 0.687, "400 K": 0.752, "500 K": 0.791, "600 K": 0.817}}, "dielectric_response": {"method": "Perturbation theory in r²SCAN+rVV10 by our DFT code, on a shifted 2×2×2 mesh, with the ions' part from the harmonic modes at Γ. One soft mode can dominate that part in a cell.", "known_error": "These weren't themselves checked against measurements. In 356 oxide cells both constants were a median 2% above those of a method in VASP, whose static constant erred by about 25% against measured oxides. That one was 1.6 to 1.8 times too high for five of nine films with much La or Zr, and only 0.4 to 0.6 of the four highest measured constants, those of Nb₂O₅, SrTa₂O₆, LaLuO₃ and a bismuth borate.", "electronic_dielectric_constant": 3.15, "static_dielectric_constant": 10.2, "mean_born_charges_e": {"Al": 2.51, "N": -2.25, "O": -1.94, "Si": 3.0, "Sr": 2.46}}, "run_times": ["r²SCAN+rVV10 relaxation, perturbation theory with a field and Allen–Feldman sums in our DFT code (101 atoms): 466 s on 16 vCPUs (AMD EPYC)."]}